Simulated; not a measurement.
{"formula": "Sr2ZnIn", "space_group": "P4/mmm", "property": "Bader charges", "method": {"name": "r²SCAN, with Bader's analysis of the density", "program": "our DFT code", "known_error": "In our tests on over 100 crystals, our DFT code's and VASP's mean charges of an element differed by 0.01 e in the median, and by about 0.3 e at most, in perchlorates, where our DFT code's match a calculation with all the electrons."}, "notes": ["A Bader charge is not an oxidation state: in a salt it's usually smaller, and in an alloy it also counts how the atoms share the space.", "Our own script averages the atoms' charges, and gives any maximum of the density on a bond between two like atoms of a non-metal or metalloid to those atoms.", "Electrons between the atoms, as in an electride, count as an atom's unless the density has a maximum there."], "structure": {"cell": {"a": 5.695, "c": 3.91}, "sites": [["Sr", "2e", 0, 0.5, 0.5], ["Zn", "1a", 0, 0, 0], ["In", "1c", 0.5, 0.5, 0]], "relaxed_in": "r²SCAN", "starting_structure": "a calculated one from the Alexandria database"}, "values": {"mean_charges_e": {"Sr": 1.27, "Zn": -1.04, "In": -1.49}, "mean_basin_volumes_Å3": {"Sr": 22.1, "Zn": 37.0, "In": 45.6}}, "ground_state": {"method": "r²SCAN", "program": "our DFT code", "energy_above_hull_meV_per_atom": 38, "magnetic_order": "none"}, "run_times": {"this_property": ["Our DFT code, r²SCAN single point with Bader charges (4 atoms, 1,764 k-points): 22 s on 4 vCPUs (AMD EPYC)."]}}